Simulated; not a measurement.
{"material": "amorphous Si₀.₈La₀.₂O₁.₉ on 4H-SiC", "family": "amorphous insulators on GaN and silicon carbide", "design": {"channel": "4H-SiC", "host": "Si", "guest": "La", "share": 0.2, "nitrogen": 0}, "what": "one cell of amorphous Si₀.₈La₀.₂O₁.₉", "formula": "La8O76Si32", "method": "Quenched from the melt with the learned potential PET-MAD, which also gave the vibrations, and relaxed with its cell in r²SCAN (our DFT code). The gap with vibrations is from one snapshot, so its difference from the gap at rest is noisy. A gap is at Γ. It passes over one filled level for every 20 anions, and up to as many empty ones that are spread over fewer than ten atoms. The optical permittivity is from r²SCAN in VASP.", "check_against_measurements": {"summary": "Barriers for holes were compared with 18 photoemission values from three groups, mostly of simple oxides on GaN. A change of insulator within one group's values was 0.63 eV off, against 1.03 eV for predicting no change, but among the metal oxides alone it was hardly better than predicting no change. Barriers for electrons failed the same check (1.6 eV off, no better than no change), and oxynitrides, the interface's own dipole and the other properties are unchecked.", "properties": {"barrier for holes": {"bar": "missed, with an error in a change of 0.63 eV, where 0.5 was allowed and predicting no change gives 1.03", "least_change_taken_as_resolved": "0.65 eV"}}, "failed": {"barrier for electrons": "an error in a change of 1.63 eV, against a bar of 0.50 and 1.60 for predicting no change"}}, "caveats": ["The hybrid's gaps of these glasses can miss those of real films by about 2 eV either way. Silica's is 9.9 eV against a measured 8.9 (Afanas'ev and Stesmans, 2000), and MgO's barriers on GaN are 2.3 eV for holes and 0.1 for electrons, against a measured 1.2 and 2.8 (Supardan and colleagues, 2019)."], "caution": "Some of these results are doubtful; see the notes after them.", "quench_ps": 13.8, "partly_crystallised": false, "density_g_cm3": 3.158, "optical_permittivity_zz": 2.475, "gap_ev": {"r2scan": 4.885, "hse06": 6.26, "dielectric_dependent_pbe0": 8.524, "dielectric_dependent_pbe0_with_vibrations": 8.366}, "cations": {"La": {"anions_around": 6.625, "median_bond_angstrom": 2.517}, "Si": {"anions_around": 4.0, "median_bond_angstrom": 1.626}}, "largest_force_left_ev_angstrom": 0.024, "structure_from_learned_potential": {"lattice_angstrom": [[11.9, 0.0, 0.0], [0.0, 11.9, 0.0], [0.0, 0.0, 11.9]], "sites_fractional": [["O", 0.7126, 0.7448, 0.6633], ["O", 0.9192, 0.6009, 0.7154], ["O", 0.8074, 0.0544, 0.7372], ["O", 0.2502, 0.5838, 0.3816], ["Si", 0.1411, 0.3408, 0.2811], ["O", 0.4664, 0.2533, 0.4032], ["O", 0.5017, 0.2086, 0.9651], ["Si", 0.0497, 0.125, 0.3271], ["Si", 0.2412, 0.3558, 0.0638], ["Si", 0.2729, 0.8621, 0.5714], ["O", 0.383, 0.2, 0.736], ["La", 0.3901, 0.4555, 0.7877], ["Si", 0.9905, 0.9082, 0.8725], ["O", 0.645, 0.9716, 0.8625], ["Si", 0.8859, 0.9752, 0.6613], ["O", 0.8807, 0.5312, 0.2725], ["Si", 0.6869, 0.455, 0.7806], ["Si", 0.4669, 0.5296, 0.5356], ["Si", 0.3059, 0.6021, 0.9952], ["Si", 0.8357, 0.6291, 0.3559], ["O", 0.141, 0.3029, 0.9962], ["O", 0.6465, 0.2018, 0.2699], ["O", 0.9819, 0.0412, 0.596], ["O", 0.8957, 0.928, 0.1755], ["Si", 0.4958, 0.9676, 0.5105], ["Si", 0.9129, 0.5388, 0.8386], ["O", 0.2571, 0.3334, 0.3524], ["O", 0.7219, 0.7208, 0.8872], ["O", 0.3394, 0.5597, 0.584], ["O", 0.4308, 0.0598, 0.1252], ["O", 0.4471, 0.9902, 0.7773], ["La", 0.627, 0.3262, 0.487], ["O", 0.483, 0.476, 0.4128], ["O", 0.0269, 0.3902, 0.3389], ["O", 0.9257, 0.6411, 0.9299], ["O", 0.041, 0.0314, 0.8791], ["Si", 0.1317, 0.7671, 0.0356], ["Si", 0.8339, 0.7382, 0.9601], ["O", 0.1686, 0.1431, 0.6657], ["O", 0.5055, 0.4353, 0.6258], ["O", 0.5029, 0.6993, 0.3052], ["O", 0.7366, 0.4055, 0.6656], ["O", 0.4448, 0.0773, 0.5737], ["O", 0.3785, 0.6473, 0.1001], ["O", 0.2926, 0.1148, 0.3801], ["Si", 0.6932, 0.0851, 0.8048], ["O", 0.6028, 0.932, 0.5912], ["O", 0.8231, 0.8983, 0.5675], ["O", 0.6677, 0.7957, 0.442], ["O", 0.5426, 0.6436, 0.5248], ["O", 0.3079, 0.4595, 0.9999], ["O", 0.3061, 0.9001, 0.3043], ["Si", 0.736, 0.24, 0.1717], ["Si", 0.4705, 0.1022, 0.7036], ["O", 0.9921, 0.4311, 0.8266], ["O", 0.5318, 0.0051, 0.3837], ["Si", 0.9069, 0.7929, 0.1761], ["O", 0.2143, 0.74, 0.537], ["O", 0.2998, 0.119, 0.9496], ["O", 0.599, 0.1412, 0.7225], ["O", 0.2353, 0.8488, 0.0618], ["La", 0.0575, 0.2474, 0.8471], ["Si", 0.3929, 0.1563, 0.0412], ["O", 0.073, 0.1758, 0.4533], ["La", 0.4188, 0.8635, 0.1639], ["O", 0.3413, 0.2716, 0.1036], ["O", 0.1106, 0.5582, 0.564], ["O", 0.8336, 0.323, 0.2184], ["O", 0.2252, 0.3406, 0.7503], ["O", 0.5404, 0.7863, 0.7874], ["O", 0.9176, 0.1042, 0.3115], ["O", 0.7974, 0.1247, 0.13], ["O", 0.2022, 0.952, 0.4964], ["O", 0.7004, 0.6061, 0.3602], ["Si", 0.8898, 0.402, 0.3136], ["Si", 0.336, 0.238, 0.4181], ["Si", 0.5252, 0.9041, 0.8543], ["Si", 0.5948, 0.6846, 0.4017], ["O", 0.9904, 0.258, 0.6448], ["O", 0.4032, 0.8685, 0.5243], ["La", 0.2615, 0.9487, 0.884], ["Si", 0.6462, 0.7037, 0.7757], ["O", 0.7252, 0.0006, 0.298], ["La", 0.0048, 0.7255, 0.5969], ["O", 0.2981, 0.273, 0.5461], ["Si", 0.2354, 0.9912, 0.3682], ["O", 0.718, 0.1842, 0.8942], ["O", 0.8791, 0.866, 0.9376], ["O", 0.1747, 0.6401, 0.0113], ["La", 0.3785, 0.5291, 0.2607], ["Si", 0.2279, 0.6036, 0.5117], ["O", 0.1132, 0.0082, 0.308], ["Si", 0.6981, 0.8391, 0.5656], ["O", 0.4513, 0.8836, 0.962], ["O", 0.7873, 0.4886, 0.8654], ["O", 0.6016, 0.373, 0.8583], ["O", 0.6787, 0.1437, 0.4757], ["O", 0.2481, 0.8789, 0.7008], ["O", 0.9537, 0.8817, 0.7384], ["O", 0.0875, 0.8178, 0.9109], ["Si", 0.0539, 0.1552, 0.5856], ["O", 0.1878, 0.4176, 0.1767], ["O", 0.0307, 0.7649, 0.1269], ["O", 0.8259, 0.3817, 0.4315], ["Si", 0.6407, 0.0906, 0.3591], ["Si", 0.6217, 0.2673, 0.9486], ["La", 0.934, 0.4376, 0.5909], ["O", 0.6099, 0.572, 0.7693], ["O", 0.1007, 0.2171, 0.2405], ["O", 0.8124, 0.7361, 0.0942], ["Si", 0.8352, 0.0357, 0.227], ["O", 0.8811, 0.7468, 0.3009], ["O", 0.8912, 0.6246, 0.4801], ["O", 0.352, 0.6187, 0.8694], ["O", 0.6736, 0.3043, 0.069], ["Si", 0.2681, 0.2401, 0.6713]]}, "structure_after_r2scan": {"lattice_angstrom": [[11.806, -0.176, 0.014], [-0.176, 11.939, 0.176], [0.014, 0.176, 12.041]], "sites_fractional": [["O", 0.7154, 0.7434, 0.6643], ["O", 0.918, 0.6045, 0.7171], ["O", 0.8132, 0.0545, 0.7389], ["O", 0.248, 0.5969, 0.3934], ["Si", 0.1413, 0.3396, 0.2829], ["O", 0.4725, 0.2548, 0.3959], ["O", 0.489, 0.2122, 0.9629], ["Si", 0.0544, 0.1223, 0.3302], ["Si", 0.2334, 0.3693, 0.066], ["Si", 0.274, 0.8637, 0.5836], ["O", 0.3947, 0.1982, 0.7278], ["La", 0.3943, 0.4655, 0.795], ["Si", 0.9935, 0.9064, 0.8698], ["O", 0.6482, 0.9641, 0.8583], ["Si", 0.8897, 0.9768, 0.6631], ["O", 0.8781, 0.5267, 0.2778], ["Si", 0.6863, 0.4537, 0.7811], ["Si", 0.4629, 0.5262, 0.5407], ["Si", 0.309, 0.6108, 0.9982], ["Si", 0.8349, 0.6243, 0.3571], ["O", 0.1271, 0.3334, 0.9965], ["O", 0.6401, 0.1875, 0.2577], ["O", 0.988, 0.044, 0.5986], ["O", 0.8926, 0.9247, 0.1721], ["Si", 0.4985, 0.9632, 0.5121], ["Si", 0.9149, 0.5367, 0.838], ["O", 0.2595, 0.3346, 0.3513], ["O", 0.7212, 0.7159, 0.8865], ["O", 0.3373, 0.5592, 0.5914], ["O", 0.377, 0.0495, 0.0776], ["O", 0.45, 0.9894, 0.7795], ["La", 0.6253, 0.3226, 0.4945], ["O", 0.4729, 0.4747, 0.42], ["O", 0.0253, 0.384, 0.3376], ["O", 0.9259, 0.6367, 0.9299], ["O", 0.0448, 0.0302, 0.877], ["Si", 0.1287, 0.7653, 0.033], ["Si", 0.8343, 0.7317, 0.9589], ["O", 0.178, 0.1469, 0.6608], ["O", 0.5015, 0.433, 0.6316], ["O", 0.5039, 0.7027, 0.3116], ["O", 0.7347, 0.406, 0.6682], ["O", 0.4497, 0.0726, 0.5714], ["O", 0.3761, 0.6591, 0.1041], ["O", 0.2947, 0.1175, 0.3845], ["Si", 0.6958, 0.0811, 0.8024], ["O", 0.6071, 0.9289, 0.5898], ["O", 0.827, 0.9018, 0.5693], ["O", 0.6745, 0.793, 0.4451], ["O", 0.5433, 0.6397, 0.5276], ["O", 0.3138, 0.4701, 0.0095], ["O", 0.3136, 0.9071, 0.309], ["Si", 0.736, 0.2341, 0.1686], ["Si", 0.4759, 0.0983, 0.6986], ["O", 0.9917, 0.4307, 0.819], ["O", 0.5337, 0.0015, 0.3858], ["Si", 0.9024, 0.7897, 0.1719], ["O", 0.2132, 0.7399, 0.5579], ["O", 0.2697, 0.1549, 0.9188], ["O", 0.6073, 0.1357, 0.7136], ["O", 0.2307, 0.8501, 0.0633], ["La", 0.0781, 0.2462, 0.8482], ["Si", 0.3637, 0.1686, 0.0176], ["O", 0.0764, 0.1768, 0.4524], ["La", 0.4097, 0.8642, 0.1583], ["O", 0.3234, 0.2719, 0.095], ["O", 0.1055, 0.558, 0.5695], ["O", 0.8276, 0.3205, 0.223], ["O", 0.2404, 0.3424, 0.7437], ["O", 0.5407, 0.7826, 0.7834], ["O", 0.9224, 0.0973, 0.3105], ["O", 0.804, 0.1243, 0.1301], ["O", 0.2061, 0.9481, 0.5007], ["O", 0.6976, 0.6032, 0.3639], ["Si", 0.8871, 0.3967, 0.3177], ["Si", 0.3409, 0.2413, 0.4158], ["Si", 0.5257, 0.8966, 0.8512], ["Si", 0.5968, 0.6838, 0.4061], ["O", 0.9997, 0.2593, 0.6443], ["O", 0.4042, 0.8639, 0.5337], ["La", 0.2644, 0.9604, 0.8923], ["Si", 0.6466, 0.7015, 0.7757], ["O", 0.7279, 0.9969, 0.2996], ["La", 0.0002, 0.7281, 0.5957], ["O", 0.3098, 0.2781, 0.5417], ["Si", 0.2401, 0.9914, 0.3739], ["O", 0.7078, 0.1769, 0.8942], ["O", 0.882, 0.8606, 0.9363], ["O", 0.1751, 0.6417, 0.0109], ["La", 0.3733, 0.5426, 0.271], ["Si", 0.2259, 0.6072, 0.523], ["O", 0.1165, 0.0065, 0.3156], ["Si", 0.7017, 0.8382, 0.5661], ["O", 0.4538, 0.8732, 0.9597], ["O", 0.7869, 0.4861, 0.8653], ["O", 0.5999, 0.369, 0.8576], ["O", 0.6849, 0.1458, 0.4671], ["O", 0.2511, 0.8886, 0.7097], ["O", 0.9555, 0.8814, 0.7386], ["O", 0.0909, 0.8182, 0.9084], ["Si", 0.061, 0.1593, 0.5852], ["O", 0.1879, 0.4235, 0.1817], ["O", 0.0261, 0.762, 0.1223], ["O", 0.825, 0.376, 0.4363], ["Si", 0.6446, 0.0871, 0.3568], ["Si", 0.6161, 0.262, 0.9467], ["La", 0.9335, 0.4366, 0.5975], ["O", 0.6089, 0.5691, 0.7703], ["O", 0.1049, 0.216, 0.241], ["O", 0.8082, 0.7307, 0.0912], ["Si", 0.8386, 0.0318, 0.2262], ["O", 0.8786, 0.7421, 0.2965], ["O", 0.8905, 0.6221, 0.4797], ["O", 0.3574, 0.6277, 0.8745], ["O", 0.6737, 0.2958, 0.064], ["Si", 0.2808, 0.2433, 0.6666]]}, "notes_on_the_results": {"known_limit": "Against 12 measured cases on GaN and SiC, ten of this method's conduction edges were within about 0.8 eV, as often high as low. MgO's was about 3 eV too low, and that of an oxide of Al and Ti 1.5 eV too high. So a change in the barrier for electrons between insulators was no better than predicting none. "}, "run_times": ["r²SCAN and HSE06 on the channel's crystal in our DFT code (8 atoms): 8 s on 16 vCPUs (Intel Xeon).", "melt, quench and vibrations of the glass with PET-MAD, 6 runs (116 atoms): 2,178 to 2,872 s each on 4 vCPUs (AMD EPYC).", "r²SCAN relaxation of the glass in our DFT code, 6 runs (116 atoms): 149 to 492 s each on 16 vCPUs (AMD EPYC).", "levels of the glass in our DFT code, once with HSE06 and twice with dielectric-dependent PBE0, 6 runs (116 atoms): 288 to 485 s each on 16 vCPUs (AMD EPYC, Intel Xeon).", "melt and quench of the insulator on the channel with PET-MAD, 10 runs (296 atoms): 1,077 to 1,782 s each on 16 vCPUs (AMD EPYC).", "r²SCAN relaxation of the stack in our DFT code, 10 runs (392 atoms): 260 to 759 s each on 16 vCPUs (AMD EPYC, Intel Xeon)."]}